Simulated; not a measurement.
{"formula": "EuNi5As3", "space_group": "Cmcm", "property": "surface energy and work function", "of": {"face": "(0 0 1)", "terminations": ["half a plane of Ni, with Ni at 0.91 Å and As at 1.19 Å beneath it as cut", "half a plane of Ni, with EuAs at 1.24 Å beneath it as cut"]}, "method": {"name": "r²SCAN on a slab", "program": "dft", "known_error": "In our r²SCAN tests on four faces of Fe and Ni, work functions were 0.25 to 1.0 eV too low, and Fe's mean surface energy matched measurement; other magnets' are untested."}, "notes": ["The slab was started in the crystal's magnetic order, and no other was tried at the face.", "The surface stress is rough: in our test on one face of a metal, it went from 0.8 to 1.9 N/m with the mesh and the thickness.", "The moments are sizes, for each element's outermost atoms, however deep those lie. Each is within a sphere whose radius is about 0.4 of its atom's shortest bond, so a change in that bond at the face changes the value by that alone.", "The cut leaves half of one plane on each side, and a face that ends in a whole plane can have very different values.", "The cut breaks 13.4 Eu–Ni (3.33 to 3.40 Å), 13.4 Ni–As (2.35 to 2.37 Å), 11.1 Ni–Ni (2.48 to 2.71 Å) and 8.9 Eu–As (3.10 Å) bonds per nm², for the two new faces together.", "The slab's two sides differ, so its energy and stress are their means, and any pair of numbers is in the order of the terminations.", "The slab is bare and stoichiometric. A learned potential (PET-OMat) chose its cut and starting positions, from which r²SCAN relaxed it, with its middle held. A reconstruction may have been missed, and no other thickness was tried.", "The remaining notes are on the crystal's structure and ground state.", "r²SCAN puts Eu's filled 4f levels too high, which narrows the gap of a compound of divalent Eu or closes it, and its volume can be 5% too small.", "r²SCAN can choose the wrong magnetic order in a metal."], "caution": "The crystal's structure or ground state is in some doubt; see the notes after the results.", "structure": {"cell": {"a": 3.712, "b": 12.093, "c": 11.755}, "sites": [["Eu", "4c", 0, 0.1638, 0.25], ["Ni", "4a", 0, 0, 0], ["Ni", "8f", 0, 0.1933, 0.5668], ["Ni", "8f", 0, 0.4513, 0.1444], ["As", "4c", 0, 0.8853, 0.25], ["As", "8f", 0, 0.3789, 0.543]], "relaxed_in": "r²SCAN", "starting_structure": "a calculated one from the Materials Project", "slab": {"atoms": 36, "thickness_A": 11.8, "surface_cell": {"a": 3.71, "b": 12.09, "gamma": 90.0}}}, "values": {"mean_surface_energy_J_per_m2": 1.46, "work_function_eV": [4.52, 3.43], "mean_tensile_surface_stress_averaged_over_directions_N_per_m": 0.4, "outer_atoms_move_out_from_slab_middle_A": [{"Ni": -0.26}, {"Ni": -0.14}], "moment_within_spheres_of_topmost_atoms_μB": [{"Eu": 6.75}, {"Eu": 6.82}], "their_moment_within_spheres_in_the_crystal_μB": [{"Eu": 6.76}, {"Eu": 6.76}]}, "ground_state": {"method": "r²SCAN", "program": "dft", "energy_above_hull_meV_per_atom": 0, "magnetic_order": "antiferromagnetic", "kind_of_order_is_decided_in_this_method": false}, "notes_on_the_results": {"notes": ["Another cut of this face gives 1.43 J/m², as the mean of its two sides.", "The remaining notes are on the crystal's structure and ground state.", "The magnetic order is undecided, since the lowest states are too close to rank with confidence."]}, "run_times": {"this_property": ["The learned potential PET-OMat, first guess at the structure, which DFT may not use (36 atoms): 10 s on 4 vCPUs (AMD EPYC).", "The learned potential PET-OMat, screening and relaxations of candidate slabs, 3 runs (at most 96 atoms): from 53 s (1 face) to 3.5 min (4 faces) on 16 vCPUs (AMD EPYC), summing to 5.3 min.", "r²SCAN relaxation in a fixed cell, 6 runs (spin-polarised, cell with vacuum): from 2.3 min (36 atoms, 30 k-points, 4 steps) to 15 min (72 atoms, 20 k-points, 5 steps) on 16 vCPUs (Intel Xeon), summing to 42 min.", "r²SCAN single point, 9 runs (spin-polarised): from 3.4 min (36 atoms, 75 k-points, cell with vacuum) to 22 min (72 atoms, 45 k-points, cell with vacuum) on 16 vCPUs (Intel Xeon), summing to 70 min.", "Together these used 31 vCPU-hours.", "These runs were for 6 cuts of its faces together."]}}